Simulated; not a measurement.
{"material": "amorphous Ge₀.₈Ti₀.₂O₂ on Si", "family": "amorphous insulators on silicon, germanium and other cubic channels", "design": {"channel": "Si", "host": "Ge", "guest": "Ti", "share": 0.2, "nitrogen": 0}, "what": "one periodic stack of amorphous Ge₀.₈Ti₀.₂O₂ and Si(001), with two interfaces", "formula": "Ti8Ge32O96Si88", "method": "A stack is periodic, with two abrupt interfaces on Si(001), and has no native oxide, interlayer, hydrogen or fixed charge. The insulator has just enough extra anions to take the electrons of the faces' cut bonds. The insulator was melted and quenched between the faces by the learned potential PET-MAD, with every mass set to 25 u, under restraints that keep the channel whole, its back bonds free of anions, the anions apart and the film unpolarised. Then r²SCAN relaxed it for up to about eight steps at one k-point, with the channel's inner planes held, and lined up the two sides by the potentials at their atoms. The insulator's edges are medians over 6 cells of the glass alone, which PET-MAD quenched and r²SCAN relaxed. They are from PBE0 with 1/ε∞ of exact exchange, in one snapshot of PET-MAD's zero-point and 300 K vibrations. The channel's edges are HSE06's at r²SCAN's lattice, with the valence edge raised as spin–orbit coupling raises r²SCAN's. The code is our DFT code, but for the channel's lattice and spin–orbit shift and the glass's ε∞, which are VASP's.", "check_against_measurements": {"summary": "This method failed its check, against internal photoemission from one group on 12 channels and photoemission from seven groups on silicon. Between channels, a change in the insulator's conduction edge over the channel's valence edge was 0.68 eV off (root mean square), where 0.5 was allowed and predicting no change gives 0.70. A change of insulator was 0.69 eV off for electrons, against 0.64, and 0.87 for holes, against 0.92. Without silica, both were about twice as far off as predicting no change. Against internal photoemission, the conduction edges of insulators other than silica lay 0.5 eV too low on silicon, on average, and 0.5 eV too high on germanium. Barriers for holes were 0.7 eV too high on average, and Al₂O₃'s and HfO₂'s on silicon 0.9 to 2.3 eV too high. Nine of the alloy channels weren't compared, SiGe among them. The channel's gap, which the barrier for electrons subtracts, is unchecked, as are the density, the permittivity and the bonds.", "properties": {}}, "caveats": ["The potential feels no long-range field, and it sets where the ions near the interface end up, and so the interface's dipole. Melting eight pairs again in r²SCAN moved their mean barriers by up to 0.7 eV, and the standard errors leave that out.", "A stack has a gap if r²SCAN gives it over 0.3 eV at its one k-point. The others are averaged in, and the mean is unsound if they are the majority.", "By our own rule, a cell is partly crystallised if its cations' strongest Bragg peak is over half a perfect crystal's. Glassy ones have 0.15 to 0.4 of it, and some lie between.", "The hybrid's gaps of these glasses can miss those of real films by about 2 eV either way. Silica's is 9.9 eV against a measured 8.9 (Afanas'ev and Stesmans, 2000)."], "this_stack": {"electron_barrier_ev": 0.988, "hole_barrier_ev": 4.611, "r2scan_gap_at_one_k_point_ev": 0.609}, "mean_of_all_stacks": {"electron_barrier_ev": 1.458, "hole_barrier_ev": 4.144, "percent_with_a_gap": 60.0}, "partly_crystallised": false, "strongest_bragg_peak_of_the_cations": 0.232, "mean_atom_of_the_channel_faces": {"bonds_to_insulator_anions": 2.062, "bonds_to_insulator_cations": 0.0, "bonds_along_the_face": 0.0, "share_with_under_four_bonds": 0.0}, "largest_force_left_ev_angstrom": 0.083, "quench_ps": 13.8, "structure_from_learned_potential": {"lattice_angstrom": [[10.88, 0.0, 0.0], [0.0, 10.88, 0.0], [0.0, 0.0, 32.628]], "sites_fractional": [["Si", 0.0383, 0.0054, 0.4225], ["Si", 0.227, 0.2268, 0.4087], ["Si", 0.9596, 0.5026, 0.42], ["Si", 0.2903, 0.7564, 0.4227], ["Si", 0.4475, 0.9981, 0.4412], ["Si", 0.793, 0.2612, 0.4239], ["Si", 0.5409, 0.5268, 0.4231], ["Si", 0.7291, 0.7409, 0.4072], ["Si", 0.1139, 0.3852, 0.3776], ["Si", 0.3827, 0.1063, 0.3766], ["Si", 0.1385, 0.8636, 0.3788], ["Si", 0.3887, 0.6186, 0.378], ["Si", 0.6334, 0.3655, 0.3824], ["Si", 0.8889, 0.1165, 0.3792], ["Si", 0.6134, 0.8839, 0.3721], ["Si", 0.8646, 0.6202, 0.3685], ["Si", 0.9991, 0.251, 0.3346], ["Si", 0.2509, 0.9926, 0.334], ["Si", 0.0032, 0.7498, 0.3346], ["Si", 0.251, 0.501, 0.3361], ["Si", 0.5023, 0.2473, 0.3373], ["Si", 0.7523, 0.0033, 0.335], ["Si", 0.4985, 0.7493, 0.3329], ["Si", 0.741, 0.4885, 0.3325], ["Si", 0.125, 0.125, 0.2918], ["Si", 0.375, 0.375, 0.2918], ["Si", 0.125, 0.625, 0.2918], ["Si", 0.375, 0.875, 0.2918], ["Si", 0.625, 0.125, 0.2918], ["Si", 0.875, 0.375, 0.2918], ["Si", 0.625, 0.625, 0.2918], ["Si", 0.875, 0.875, 0.2918], ["Si", 0.0, 0.0, 0.2501], ["Si", 0.25, 0.25, 0.2501], ["Si", 0.0, 0.5, 0.2501], ["Si", 0.25, 0.75, 0.2501], ["Si", 0.5, 0.0, 0.2501], ["Si", 0.75, 0.25, 0.2501], ["Si", 0.5, 0.5, 0.2501], ["Si", 0.75, 0.75, 0.2501], ["Si", 0.125, 0.375, 0.2084], ["Si", 0.375, 0.125, 0.2084], ["Si", 0.125, 0.875, 0.2084], ["Si", 0.375, 0.625, 0.2084], ["Si", 0.625, 0.375, 0.2084], ["Si", 0.875, 0.125, 0.2084], ["Si", 0.625, 0.875, 0.2084], ["Si", 0.875, 0.625, 0.2084], ["Si", 0.0, 0.25, 0.1667], ["Si", 0.25, 0.0, 0.1667], ["Si", 0.0, 0.75, 0.1667], ["Si", 0.25, 0.5, 0.1667], ["Si", 0.5, 0.25, 0.1667], ["Si", 0.75, 0.0, 0.1667], ["Si", 0.5, 0.75, 0.1667], ["Si", 0.75, 0.5, 0.1667], ["Si", 0.125, 0.125, 0.125], ["Si", 0.375, 0.375, 0.125], ["Si", 0.125, 0.625, 0.125], ["Si", 0.375, 0.875, 0.125], ["Si", 0.625, 0.125, 0.125], ["Si", 0.875, 0.375, 0.125], ["Si", 0.625, 0.625, 0.125], ["Si", 0.875, 0.875, 0.125], ["Si", 0.9993, 0.0056, 0.0845], ["Si", 0.2497, 0.2503, 0.0794], ["Si", 0.0037, 0.4987, 0.0815], ["Si", 0.2448, 0.7533, 0.0859], ["Si", 0.5007, 0.0045, 0.0814], ["Si", 0.7459, 0.2539, 0.0833], ["Si", 0.5042, 0.4984, 0.0857], ["Si", 0.7503, 0.7492, 0.0846], ["Si", 0.1224, 0.3748, 0.0352], ["Si", 0.3837, 0.1325, 0.0355], ["Si", 0.1273, 0.8831, 0.0446], ["Si", 0.3746, 0.6256, 0.0498], ["Si", 0.6301, 0.3875, 0.041], ["Si", 0.8756, 0.1317, 0.0437], ["Si", 0.633, 0.8757, 0.0426], ["Si", 0.8786, 0.6326, 0.0429], ["Si", 0.962, 0.2704, 0.9953], ["Si", 0.2752, 0.9729, 0.0009], ["Si", 0.9854, 0.7787, 0.0039], ["Si", 0.2789, 0.4947, 0.0028], ["Si", 0.4918, 0.2917, 0.9963], ["Si", 0.7782, 0.9842, 0.003], ["Si", 0.4822, 0.7623, 0.0086], ["Si", 0.7733, 0.4991, 0.9986], ["O", 0.3652, 0.0657, 0.4767], ["Ge", 0.1402, 0.381, 0.7808], ["O", 0.7611, 0.6747, 0.6625], ["Ge", 0.0279, 0.7183, 0.9131], ["O", 0.8953, 0.5513, 0.8722], ["O", 0.036, 0.3007, 0.5685], ["O", 0.4604, 0.0502, 0.5649], ["Ge", 0.2253, 0.6411, 0.7302], ["Ge", 0.3503, 0.2222, 0.4862], ["Ge", 0.7318, 0.9617, 0.6993], ["O", 0.3663, 0.6327, 0.7531], ["O", 0.4953, 0.3952, 0.7742], ["O", 0.2011, 0.2329, 0.5059], ["Ge", 0.4302, 0.748, 0.5701], ["O", 0.6141, 0.8734, 0.6721], ["Ge", 0.7645, 0.5648, 0.7533], ["Ge", 0.1605, 0.2074, 0.556], ["Ti", 0.4206, 0.2694, 0.8027], ["O", 0.2222, 0.9818, 0.9548], ["O", 0.64, 0.6385, 0.4295], ["O", 0.4109, 0.9104, 0.7484], ["Ge", 0.6655, 0.8253, 0.8539], ["O", 0.7354, 0.5582, 0.9552], ["O", 0.7686, 0.9321, 0.5117], ["Ge", 0.4729, 0.1966, 0.6516], ["Ge", 0.7719, 0.6053, 0.9045], ["O", 0.5664, 0.2914, 0.953], ["O", 0.4941, 0.595, 0.8248], ["O", 0.1757, 0.7961, 0.7369], ["O", 0.2676, 0.5792, 0.9619], ["Ti", 0.9376, 0.7637, 0.4788], ["O", 0.8109, 0.7071, 0.5115], ["O", 0.9011, 0.2872, 0.8702], ["O", 0.7271, 0.6848, 0.5811], ["Ge", 0.2535, 0.1585, 0.8795], ["O", 0.0792, 0.1115, 0.8522], ["O", 0.3832, 0.1885, 0.9133], ["O", 0.934, 0.5397, 0.5682], ["O", 0.1305, 0.4984, 0.7376], ["O", 0.551, 0.8722, 0.8202], ["O", 0.5867, 0.0102, 0.4598], ["O", 0.2251, 0.4886, 0.8142], ["Ti", 0.9295, 0.8039, 0.7933], ["Ge", 0.2402, 0.8986, 0.9082], ["O", 0.968, 0.969, 0.7838], ["O", 0.2952, 0.002, 0.8732], ["Ti", 0.3529, 0.4104, 0.5964], ["Ge", 0.2537, 0.9391, 0.7462], ["O", 0.7643, 0.1878, 0.4672], ["Ge", 0.0709, 0.0869, 0.7994], ["O", 0.9794, 0.5011, 0.6593], ["O", 0.1824, 0.4734, 0.6088], ["O", 0.5095, 0.6889, 0.9662], ["O", 0.382, 0.8688, 0.9984], ["O", 0.655, 0.1665, 0.8869], ["Ge", 0.5436, 0.4228, 0.5163], ["O", 0.6435, 0.6808, 0.8795], ["O", 0.3147, 0.663, 0.5473], ["O", 0.1202, 0.6023, 0.8891], ["O", 0.0082, 0.9293, 0.4635], ["O", 0.6631, 0.9803, 0.749], ["Ti", 0.8494, 0.4195, 0.8425], ["Ge", 0.2797, 0.2113, 0.7122], ["Ge", 0.0697, 0.4591, 0.5666], ["O", 0.2888, 0.2457, 0.836], ["O", 0.5037, 0.4951, 0.4707], ["O", 0.1323, 0.1246, 0.4296], ["O", 0.2977, 0.268, 0.5789], ["O", 0.79, 0.4664, 0.7112], ["O", 0.542, 0.7825, 0.532], ["O", 0.143, 0.2194, 0.9129], ["O", 0.3379, 0.8566, 0.5958], ["O", 0.661, 0.9152, 0.8976], ["O", 0.4497, 0.3507, 0.6362], ["O", 0.8281, 0.8048, 0.4362], ["Ge", 0.547, 0.5046, 0.8643], ["O", 0.5039, 0.6886, 0.6145], ["O", 0.7617, 0.4684, 0.7963], ["Ge", 0.1935, 0.6558, 0.5117], ["O", 0.0904, 0.8561, 0.8957], ["O", 0.0559, 0.7132, 0.815], ["O", 0.3403, 0.773, 0.9075], ["O", 0.8684, 0.7347, 0.9164], ["O", 0.6968, 0.4491, 0.532], ["Ge", 0.99, 0.1772, 0.8975], ["O", 0.2115, 0.0085, 0.7922], ["Ti", 0.6463, 0.7624, 0.6326], ["O", 0.0539, 0.2376, 0.7772], ["Ti", 0.137, 0.4682, 0.6691], ["O", 0.8726, 0.39, 0.992], ["O", 0.6742, 0.9028, 0.59], ["O", 0.6109, 0.135, 0.6313], ["Ti", 0.3204, 0.0179, 0.5925], ["O", 0.7506, 0.4544, 0.6192], ["O", 0.4565, 0.4702, 0.5585], ["Ge", 0.0992, 0.5715, 0.8364], ["O", 0.8634, 0.6939, 0.756], ["O", 0.353, 0.0947, 0.6403], ["O", 0.3773, 0.3865, 0.9926], ["O", 0.6822, 0.137, 0.5441], ["O", 0.9527, 0.2015, 0.9527], ["O", 0.4896, 0.122, 0.7953], ["Ge", 0.7733, 0.5298, 0.5713], ["O", 0.6955, 0.4593, 0.8808], ["Ge", 0.7379, 0.049, 0.9108], ["Ge", 0.6966, 0.0671, 0.4947], ["O", 0.4463, 0.5206, 0.9057], ["O", 0.809, 0.8135, 0.8303], ["O", 0.196, 0.3124, 0.6807], ["O", 0.8902, 0.0456, 0.8966], ["O", 0.2285, 0.606, 0.6777], ["O", 0.1545, 0.4996, 0.5235], ["O", 0.615, 0.6241, 0.7482], ["O", 0.5064, 0.3404, 0.8558], ["O", 0.2507, 0.6722, 0.4619], ["O", 0.164, 0.0582, 0.5732], ["Ge", 0.6112, 0.0551, 0.5834], ["O", 0.3897, 0.86, 0.4391], ["O", 0.4899, 0.2708, 0.5081], ["O", 0.8854, 0.8848, 0.9906], ["O", 0.06, 0.7148, 0.9665], ["O", 0.8776, 0.3826, 0.4364], ["O", 0.3189, 0.3009, 0.441], ["Ge", 0.3887, 0.643, 0.9332], ["O", 0.985, 0.6076, 0.4545], ["O", 0.714, 0.0508, 0.9642], ["O", 0.0061, 0.4513, 0.8135], ["O", 0.28, 0.2936, 0.7601], ["O", 0.4422, 0.2057, 0.7046], ["Ge", 0.5253, 0.2473, 0.9023], ["Ge", 0.819, 0.5247, 0.6622], ["Ge", 0.7048, 0.8011, 0.5386], ["O", 0.069, 0.7501, 0.5181], ["Ge", 0.53, 0.9719, 0.7781], ["Ge", 0.4913, 0.5545, 0.7729], ["O", 0.2158, 0.0625, 0.7124]]}, "structure_after_r2scan": {"lattice_angstrom": [[10.88, 0.0, 0.0], [0.0, 10.88, 0.0], [0.0, 0.0, 32.628]], "sites_fractional": [["Si", 0.0353, 0.0134, 0.4204], ["Si", 0.2235, 0.2335, 0.4052], ["Si", 0.9592, 0.511, 0.4198], ["Si", 0.2878, 0.7642, 0.4207], ["Si", 0.4299, 0.0154, 0.4382], ["Si", 0.7874, 0.2729, 0.4224], ["Si", 0.5359, 0.5316, 0.4223], ["Si", 0.7309, 0.7382, 0.4081], ["Si", 0.1101, 0.393, 0.376], ["Si", 0.3774, 0.111, 0.3734], ["Si", 0.1346, 0.8676, 0.379], ["Si", 0.3859, 0.623, 0.3781], ["Si", 0.6285, 0.3705, 0.3826], ["Si", 0.8847, 0.1238, 0.3802], ["Si", 0.6235, 0.8771, 0.3695], ["Si", 0.8657, 0.6233, 0.367], ["Si", 0.998, 0.2522, 0.3345], ["Si", 0.2481, 0.9913, 0.3332], ["Si", 0.0042, 0.7526, 0.334], ["Si", 0.2518, 0.5034, 0.3354], ["Si", 0.5031, 0.2498, 0.3364], ["Si", 0.7551, 0.0079, 0.3348], ["Si", 0.4972, 0.7488, 0.3327], ["Si", 0.7403, 0.4893, 0.3327], ["Si", 0.125, 0.125, 0.2918], ["Si", 0.375, 0.375, 0.2918], ["Si", 0.125, 0.625, 0.2918], ["Si", 0.375, 0.875, 0.2918], ["Si", 0.625, 0.125, 0.2918], ["Si", 0.875, 0.375, 0.2918], ["Si", 0.625, 0.625, 0.2918], ["Si", 0.875, 0.875, 0.2918], ["Si", 0.0, 0.0, 0.2501], ["Si", 0.25, 0.25, 0.2501], ["Si", 0.0, 0.5, 0.2501], ["Si", 0.25, 0.75, 0.2501], ["Si", 0.5, 0.0, 0.2501], ["Si", 0.75, 0.25, 0.2501], ["Si", 0.5, 0.5, 0.2501], ["Si", 0.75, 0.75, 0.2501], ["Si", 0.125, 0.375, 0.2084], ["Si", 0.375, 0.125, 0.2084], ["Si", 0.125, 0.875, 0.2084], ["Si", 0.375, 0.625, 0.2084], ["Si", 0.625, 0.375, 0.2084], ["Si", 0.875, 0.125, 0.2084], ["Si", 0.625, 0.875, 0.2084], ["Si", 0.875, 0.625, 0.2084], ["Si", 0.0, 0.25, 0.1667], ["Si", 0.25, 0.0, 0.1667], ["Si", 0.0, 0.75, 0.1667], ["Si", 0.25, 0.5, 0.1667], ["Si", 0.5, 0.25, 0.1667], ["Si", 0.75, 0.0, 0.1667], ["Si", 0.5, 0.75, 0.1667], ["Si", 0.75, 0.5, 0.1667], ["Si", 0.125, 0.125, 0.125], ["Si", 0.375, 0.375, 0.125], ["Si", 0.125, 0.625, 0.125], ["Si", 0.375, 0.875, 0.125], ["Si", 0.625, 0.125, 0.125], ["Si", 0.875, 0.375, 0.125], ["Si", 0.625, 0.625, 0.125], ["Si", 0.875, 0.875, 0.125], ["Si", 0.9988, 0.0055, 0.0839], ["Si", 0.2482, 0.2499, 0.0791], ["Si", 0.0021, 0.4974, 0.081], ["Si", 0.244, 0.7531, 0.0856], ["Si", 0.4991, 0.0035, 0.0813], ["Si", 0.7458, 0.2532, 0.0829], ["Si", 0.5035, 0.4988, 0.0852], ["Si", 0.7491, 0.7485, 0.0847], ["Si", 0.1172, 0.3695, 0.0339], ["Si", 0.3796, 0.1292, 0.035], ["Si", 0.1243, 0.8803, 0.0433], ["Si", 0.3704, 0.6226, 0.049], ["Si", 0.6276, 0.385, 0.0398], ["Si", 0.8706, 0.1275, 0.0421], ["Si", 0.627, 0.8703, 0.0427], ["Si", 0.8734, 0.6295, 0.0424], ["Si", 0.954, 0.2643, 0.9932], ["Si", 0.2731, 0.9685, 0.0001], ["Si", 0.9774, 0.7772, 0.0041], ["Si", 0.2733, 0.4903, 0.003], ["Si", 0.4855, 0.2893, 0.9966], ["Si", 0.7701, 0.9777, 0.0032], ["Si", 0.4774, 0.758, 0.0076], ["Si", 0.771, 0.4947, 0.9977], ["O", 0.3488, 0.077, 0.4754], ["Ge", 0.1044, 0.3657, 0.7806], ["O", 0.749, 0.6813, 0.6594], ["Ge", 0.0176, 0.7142, 0.9131], ["O", 0.879, 0.5335, 0.8651], ["O", 0.0207, 0.3124, 0.5631], ["O", 0.447, 0.0521, 0.56], ["Ge", 0.1978, 0.6278, 0.731], ["Ge", 0.3434, 0.2361, 0.4827], ["Ge", 0.7133, 0.9734, 0.7044], ["O", 0.3313, 0.6241, 0.7583], ["O", 0.4587, 0.3841, 0.7727], ["O", 0.1929, 0.2612, 0.4998], ["Ge", 0.4211, 0.7559, 0.5661], ["O", 0.611, 0.8906, 0.6694], ["Ge", 0.7297, 0.5522, 0.7516], ["Ge", 0.1467, 0.2242, 0.5487], ["Ti", 0.3953, 0.2588, 0.8041], ["O", 0.2172, 0.979, 0.9537], ["O", 0.6412, 0.6375, 0.4301], ["O", 0.3836, 0.8981, 0.7483], ["Ge", 0.6379, 0.8128, 0.855], ["O", 0.7313, 0.548, 0.9529], ["O", 0.7337, 0.9513, 0.5057], ["Ge", 0.4375, 0.1956, 0.6491], ["Ge", 0.7639, 0.5919, 0.9022], ["O", 0.5574, 0.2822, 0.9521], ["O", 0.4776, 0.5833, 0.8245], ["O", 0.1486, 0.7838, 0.7339], ["O", 0.2559, 0.5769, 0.9621], ["Ti", 0.9433, 0.7773, 0.4782], ["O", 0.8201, 0.7417, 0.5148], ["O", 0.8774, 0.2712, 0.8659], ["O", 0.7086, 0.696, 0.5782], ["Ge", 0.2377, 0.1494, 0.8812], ["O", 0.0499, 0.0948, 0.8507], ["O", 0.3637, 0.1856, 0.9141], ["O", 0.9211, 0.5548, 0.568], ["O", 0.105, 0.4847, 0.736], ["O", 0.5196, 0.8581, 0.8219], ["O", 0.5704, 0.0472, 0.4524], ["O", 0.1779, 0.4679, 0.8167], ["Ti", 0.8969, 0.7902, 0.7917], ["Ge", 0.2327, 0.8905, 0.9084], ["O", 0.9398, 0.9536, 0.7803], ["O", 0.2797, 0.9953, 0.8718], ["Ti", 0.3359, 0.4195, 0.5944], ["Ge", 0.2259, 0.9256, 0.7453], ["O", 0.7539, 0.2091, 0.4671], ["Ge", 0.0399, 0.0705, 0.7987], ["O", 0.9588, 0.499, 0.6586], ["O", 0.1644, 0.4759, 0.6082], ["O", 0.5047, 0.6836, 0.9647], ["O", 0.379, 0.864, 0.9941], ["O", 0.6283, 0.147, 0.8855], ["Ge", 0.5357, 0.4329, 0.5154], ["O", 0.6295, 0.6638, 0.8782], ["O", 0.3203, 0.6523, 0.5434], ["O", 0.0966, 0.5936, 0.8877], ["O", 0.0049, 0.9397, 0.4623], ["O", 0.6341, 0.9659, 0.7521], ["Ti", 0.8155, 0.3967, 0.838], ["Ge", 0.2464, 0.1993, 0.7127], ["Ge", 0.055, 0.4711, 0.5657], ["O", 0.2647, 0.2346, 0.8364], ["O", 0.4911, 0.5038, 0.4699], ["O", 0.1307, 0.1324, 0.427], ["O", 0.2837, 0.2801, 0.5733], ["O", 0.7595, 0.4635, 0.7073], ["O", 0.533, 0.7933, 0.5287], ["O", 0.1187, 0.2092, 0.9103], ["O", 0.3091, 0.8593, 0.5843], ["O", 0.6379, 0.9002, 0.8988], ["O", 0.4155, 0.3527, 0.6368], ["O", 0.8291, 0.805, 0.4364], ["Ge", 0.531, 0.4964, 0.865], ["O", 0.4903, 0.7153, 0.6132], ["O", 0.7213, 0.4486, 0.7926], ["Ge", 0.1931, 0.6603, 0.5097], ["O", 0.0828, 0.8495, 0.895], ["O", 0.0186, 0.6953, 0.8128], ["O", 0.3321, 0.7644, 0.9054], ["O", 0.8578, 0.7239, 0.9096], ["O", 0.6906, 0.4673, 0.5279], ["Ge", 0.9656, 0.1629, 0.8959], ["O", 0.1826, 0.9962, 0.7906], ["Ti", 0.6381, 0.7767, 0.6308], ["O", 0.0232, 0.2193, 0.775], ["Ti", 0.1144, 0.4576, 0.6695], ["O", 0.8741, 0.3905, 0.989], ["O", 0.6654, 0.918, 0.5871], ["O", 0.5799, 0.1451, 0.6288], ["Ti", 0.2995, 0.0216, 0.5834], ["O", 0.733, 0.4628, 0.6161], ["O", 0.4591, 0.4697, 0.5608], ["Ge", 0.0466, 0.5528, 0.8379], ["O", 0.8273, 0.6812, 0.7544], ["O", 0.3233, 0.0941, 0.6326], ["O", 0.3739, 0.3865, 0.9895], ["O", 0.6659, 0.1559, 0.5432], ["O", 0.9298, 0.196, 0.9501], ["O", 0.461, 0.1104, 0.7946], ["Ge", 0.7599, 0.5429, 0.5697], ["O", 0.6822, 0.447, 0.8789], ["Ge", 0.7148, 0.0353, 0.9118], ["Ge", 0.6726, 0.0927, 0.4921], ["O", 0.431, 0.5132, 0.9059], ["O", 0.7757, 0.8067, 0.8277], ["O", 0.1632, 0.2977, 0.6796], ["O", 0.8644, 0.0326, 0.8949], ["O", 0.2126, 0.5907, 0.6786], ["O", 0.1431, 0.5091, 0.523], ["O", 0.5792, 0.6085, 0.7447], ["O", 0.4889, 0.3308, 0.8557], ["O", 0.252, 0.6775, 0.46], ["O", 0.1505, 0.0709, 0.5609], ["Ge", 0.5944, 0.0682, 0.581], ["O", 0.3853, 0.8721, 0.4363], ["O", 0.4832, 0.2808, 0.5053], ["O", 0.8772, 0.8805, 0.9879], ["O", 0.0453, 0.7087, 0.9658], ["O", 0.8752, 0.3923, 0.4348], ["O", 0.3218, 0.3075, 0.4356], ["Ge", 0.3791, 0.6379, 0.9342], ["O", 0.9862, 0.6142, 0.4547], ["O", 0.6968, 0.0403, 0.9649], ["O", 0.9624, 0.4378, 0.8056], ["O", 0.2476, 0.2804, 0.7601], ["O", 0.4076, 0.1944, 0.7018], ["Ge", 0.5082, 0.2383, 0.903], ["Ge", 0.7991, 0.5283, 0.6605], ["Ge", 0.6946, 0.8214, 0.5368], ["O", 0.0773, 0.7637, 0.5166], ["Ge", 0.4987, 0.9579, 0.7802], ["Ge", 0.4608, 0.543, 0.7734], ["O", 0.1918, 0.0468, 0.71]]}, "definitions": "The barrier for holes is the channel's valence edge less the insulator's, and that for electrons is the insulator's conduction edge less the channel's. By our own rule, the glass's valence edge passes over one filled level for every 20 anions, which in oxides usually puts it 0.2 to 0.7 eV under the highest, and with nitrogen can put it further. Its conduction edge passes over up to as many empty levels that are spread over fewer than ten atoms.", "run_times": ["r²SCAN and HSE06 on the channel's crystal in our DFT code (8 atoms): 26 s on 16 vCPUs (Intel Xeon).", "melt, quench and vibrations of the glass with PET-MAD, 6 runs (105 atoms): 831 to 1,770 s each on 4 vCPUs (Intel Xeon).", "r²SCAN relaxation of the glass in our DFT code, 6 runs (105 atoms): 227 to 705 s each on 16 vCPUs (Intel Xeon).", "levels of the glass in our DFT code, once with HSE06 and twice with dielectric-dependent PBE0, 6 runs (105 atoms): 500 to 830 s each on 16 vCPUs (AMD EPYC, Intel Xeon).", "melt and quench of the insulator on the channel with PET-MAD, 10 runs (224 atoms): 664 to 1,616 s each on 16 vCPUs (AMD EPYC, Intel Xeon).", "r²SCAN relaxation of the stack in our DFT code, 10 runs (224 atoms): 212 to 462 s each on 16 vCPUs (Intel Xeon)."]}